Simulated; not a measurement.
{"formula": "Fr3CoF6", "space_group": "P-1", "property": "refractive index and optical absorption", "method": {"name": "r²SCAN+U by independent particles, moved to HSE06's gap, without excitons, local fields, phonons or spin–orbit coupling", "program": "dft", "known_error": "We have no test on magnets, and in our tests on 54 other crystals with direct gaps over 1.2 eV, it missed the refractive index measured below the gap by 3% on average."}, "notes": ["In a magnet one shift for all transitions is crude, and those within an ion's own shell, which colour many such crystals, are missing.", "The onsets share the error of HSE06's gap. In our tests on 44 magnetic insulators of 3d metals, HSE06 missed the measured gap, mostly an edge of absorption, by 0.7 eV on average, and was usually too wide.", "The remaining notes are on the crystal's structure and ground state.", "Nearly all the compounds of Fr from which the hull is built are copies of like elements' compounds, so a missing competing phase is likelier than usual.", "In our tests on five chlorides and bromides, the gap in r²SCAN with a U was up to 1.5 eV too narrow. We have tested no fluoride, whose gap may be several eV too narrow.", "r²SCAN+U can choose the wrong magnetic order, or give one to a crystal that really has none.", "With a U, an order of the d orbitals can distort a crystal far more than it really does."], "caution": "Some of these results are doubtful; see the notes after them.", "structure": {"cell": {"a": 6.636, "b": 6.681, "c": 6.842, "alpha": 61.03, "beta": 61.92, "gamma": 60.67}, "sites": [["Fr", "1a", 0, 0, 0], ["Fr", "2i", 0.251, 0.2445, 0.2621], ["Co", "1h", 0.5, 0.5, 0.5], ["F", "2i", 0.2625, 0.3387, 0.6621], ["F", "2i", 0.2834, 0.7405, 0.6614], ["F", "2i", 0.3647, 0.7042, 0.2484]], "relaxed_in": "r²SCAN+U (U = 2.3 eV on Co)", "starting_structure": "a guess, made by putting other elements into another crystal's structure, with its cell estimated from like compounds, by learned potentials and a fit to DFT's volumes"}, "values": {"refractive_index_at_long_wavelengths": 1.58, "electronic_permittivity": 2.5, "refractive_index_at_589_nm": 1.6, "refractive_index_at_589_nm_by_polarisation": {"at 52° from c": 1.59, "at 36° from b": 1.6, "at 40° from c": 1.61}, "birefringence_at_long_wavelengths": 0.017, "birefringence_at_589_nm": 0.019, "abbe_number": 50, "onset_of_direct_absorption_at_1_per_μm_eV": 4.24, "onset_above_band_gap_eV": 0.06, "onset_of_direct_absorption_at_10_per_μm_eV": 5.28, "direct_absorption_at_589_nm_per_μm": 0, "efficiency_of_an_ideal_solar_cell_0.5_μm_thick_by_direct_absorption_percent": 0.0}, "ground_state": {"method": "r²SCAN+U", "program": "dft", "energy_above_hull_meV_per_atom": 0, "magnetic_order": "antiferromagnetic"}, "notes_on_the_results": {"notes": ["Every transition is moved up by 1.61 eV, which makes the least direct gap 4.20 eV, as in HSE06. The band gap in HSE06 is 4.18 eV, and without phonons nothing is absorbed between the two.", "The transition across r²SCAN+U's least direct gap is forbidden or nearly so: its Kane energy 2|p|²/m is under 0.01 eV. No transition at that point up to 3.0 eV higher has a mean Kane energy of 1 eV.", "Some polarisation reaches 1 per μm at 4.21 eV, but from 4.45 to 5.03 eV none does, and only at 5.21 eV do they all. The first polarisation lies at 44° from c and the last at 54° from b, 80° apart. In between, the strongest absorption falls back to 0.00 per μm, at 4.75 eV.", "Up to 11 eV, the mean ε₂, smoothed by 0.1 eV, has peaks of 1.3 at 5.5 eV, 0.92 at 6.4 eV, 1.8 at 7.6 eV and 0.85 at 8.8 eV.", "A weaker band lies below the main absorption, and the onset at 1 per μm may be either's.", "The remaining notes are on the crystal's structure and ground state.", "The crystal's relaxation began in space group C2/m with 10 atoms in the primitive cell, and didn't keep that symmetry."]}, "run_times": {"this_property": ["HSE06 single point with band energies (20 atoms, 12 k-points, bands at 1 k-point, spin-polarised): 36 s on 32 vCPUs (Intel Xeon).", "r²SCAN+U single point with independent-particle optics, 2 runs (20 atoms, 108 k-points, spin-polarised): 3.2 min (1 k-point for the optics, 48 empty bands) and 38 min (93 empty bands, k·p interpolation between the k-points) on 16 vCPUs (Intel Xeon).", "Together these used 11 vCPU-hours."]}}